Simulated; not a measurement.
{"formula": "LaSnO", "space_group": "P4/nmm", "property": "surface energy and work function", "of": {"face": "(0 0 1)", "terminations": ["Sn, with Sn at 1.18 Å beneath it as cut", "La, with 2 O at 1.20 Å beneath it as cut"]}, "method": {"name": "r²SCAN on a slab", "program": "dft", "known_error": "In our r²SCAN tests, work functions were 0.2 eV too low on average and up to 0.7 (37 faces of 16 crystals), and five elements' mean surface energies within 21% of measurement; compounds' are untested."}, "notes": ["The surface stress is rough: in our test on one face of a metal, it went from 0.8 to 1.9 N/m with the mesh and the thickness.", "The cut breaks 29.9 La–Sn (3.59 to 3.77 Å) bonds per nm², for the two new faces together.", "The slab's two sides differ, so its energy and stress are their means, and any pair of numbers is in the order of the terminations.", "The slab is bare and stoichiometric. A learned potential (PET-OMat) chose its cut and starting positions, from which r²SCAN relaxed it, with its middle held. A reconstruction may have been missed, and no other thickness was tried.", "The values leave out spin–orbit coupling."], "structure": {"origin_choice": 2, "cell": {"a": 4.091, "c": 8.41}, "sites": [["La", "2c", 0.25, 0.25, 0.1432], ["Sn", "2c", 0.25, 0.25, 0.5702], ["O", "2a", 0.75, 0.25, 0]], "relaxed_in": "r²SCAN", "starting_structure": "a calculated one from the Alexandria database", "slab": {"atoms": 12, "thickness_A": 16.8, "surface_cell": {"a": 4.09, "b": 4.09, "gamma": 90.0}}}, "values": {"mean_surface_energy_J_per_m2": 1.11, "work_function_eV": [4.43, 3.51], "mean_tensile_surface_stress_averaged_over_directions_N_per_m": -0.4, "outer_atoms_move_out_from_slab_middle_A": [{"Sn": 0.02}, {"La": -0.17}]}, "ground_state": {"method": "r²SCAN", "program": "dft", "energy_above_hull_meV_per_atom": 0, "magnetic_order": "none"}, "run_times": {"this_property": ["The learned potential PET-OMat, first guess at the structure, which DFT may not use (6 atoms): 9 s on 4 vCPUs (Intel Xeon).", "The learned potential PET-OMat, screening and relaxations of candidate slabs, 3 runs (at most 112 atoms): from 34 s (1 face) to 2.7 min (12 faces) on 16 vCPUs, summing to 4.0 min.", "r²SCAN relaxation in a fixed cell (24 atoms, 36 k-points, cell with vacuum, 6 steps): 3.1 min on 4 vCPUs (Intel Xeon Platinum 8488C).", "r²SCAN relaxation in a fixed cell, 3 runs (cell with vacuum): from 12 s (12 atoms, 81 k-points, 5 steps) to 94 s (48 atoms, 27 k-points, 7 steps) on 16 vCPUs (AMD EPYC), summing to 2.3 min.", "r²SCAN single point, 5 runs: from 16 s (6 atoms, 1,568 k-points) to 3.5 min (24 atoms, 84 k-points, cell with vacuum) on 4 vCPUs, summing to 5.8 min.", "r²SCAN single point, 3 runs: from 20 s (12 atoms, 896 k-points) to 3.0 min (48 atoms, 56 k-points, cell with vacuum) on 16 vCPUs (AMD EPYC), summing to 3.8 min.", "Together these used 3.3 vCPU-hours.", "These runs were for 4 cuts of its faces together."]}}